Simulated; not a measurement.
{"fragment": "Mo(NH)(PF3)", "formula": "MoPHNF3", "face": "β-Mo₂N(001)", "about": "Part of a network of reactions for the thermal atomic layer deposition of Mo2N on itself. The slab was cut from the crystal at rev-vdW-DF2's lattice (a = 4.244, c = 7.987 Å), and is 10.3 Å thick, with its lowest 67% of atoms held and Mo and N outermost. In rev-vdW-DF2 it had the lowest surface energy of 12 endings with the film's own formula, of 8 low-index faces that aren't polar, each in its smallest cell. In rev-vdW-DF2's tests of this slab with Cl, CO and an adatom, a finer k-mesh than the energies' moved an energy of adsorption by up to 0.03 eV (1.3%), a wider cell (where the site was the same) by 0.01 eV (0.4%), and more held layers by 0.01 eV (0.6%), where the percentages are of those energies' mean size. In rev-vdW-DF2 3.5% of the bulk crystal's phonon modes are imaginary, down to 125i cm⁻¹, so it may distort, though this slab didn't. By that functional's static energies this ending would take up more N wherever the film is stable, so a lone fragment here binds to a face that would probably be partly covered. Vibrations are taken on a rigid slab, so by the reduced mass the stretch of a bond to one of its N, other than H's, can be a quarter or more too low. The film is taken to be this form of the crystal, though it may grow in another, or be amorphous.", "method": "Plane-wave PAW DFT. rev-vdW-DF2 made the structures and vibrations, from starts that learned potentials proposed, and r²SCAN+rVV10, optB88-vdW and RPBE are single points on those structures. optB88-vdW is close kin to rev-vdW-DF2, so their agreement shows little, and RPBE has no dispersion, so it binds large fragments too weakly. A star marks what is adsorbed. Each fragment is alone in its cell on a clean face, where a film that grows is crowded and rough. Energies are electronic, with no zero-point energy unless they say so. The slab is Mo72N36, with its lowest 72 atoms held, in a cell of 1.08 nm² by 27.5 Å, with a dipole correction. Its k-mesh is 2×2 shifted for structures and 3×3 shifted for energies, which are extrapolated from a Gaussian smearing of 0.2 eV. Each energy had a search for lower electronic states. rev-vdW-DF2's also tested for a magnet, and the other methods have spin only where it found one. Free molecules and solids were relaxed in rev-vdW-DF2 too, in cells and meshes of their own, and each method has one cutoff for them and the slab. Atoms count as bonded within 1.22 times the sum of their covalent radii plus 0.1 Å, and hollows of different stacking aren't told apart. Wavenumbers are with the slab held still, so by the reduced mass the stretch of a bond to one of its atoms is too low, by up to about half where that atom is much the lighter.", "search": "The learned potential PET-MAD relaxed 112 starts, which were made by docking it at random sites. It then tried 96 changes to the lowest. Another learned potential relaxed 144 more starts. DFT relaxed 5 of the proposed structures.", "known_errors": ["Against 9 binding energies of H, O and small molecules on Ru, Rh and Ir, derived from measurements, the mean absolute error was 0.33 eV (29% of the mean size) in rev-vdW-DF2, 0.49 (43%) in r²SCAN+rVV10, 0.33 (29%) in optB88-vdW and 0.29 (25%) in RPBE. In rev-vdW-DF2, all of them were too strong. RPBE's error is mostly that of NH₃ and two alkanes, which it binds too weakly or not at all. In rev-vdW-DF2, 7 differences between them of over 0.2 eV (0.61 on average) were 25% off, and 100% had the right sign. So rev-vdW-DF2 missed our pass mark (0.2 eV and 25%, with differences under 50% off and 85% right in sign). Trends between faces are barely tested. No measured case had a halogen, a precursor or a large ligand, or was on Mo or a compound.", "In all 26 whole reactions that were checked against tabulated enthalpies (of metal halides, carbonyls and RuO₄), all four methods put the way from the gaseous precursor to the film too far uphill, by a mean 1.6 to 1.9 eV a molecule (47% to 57% of the mean size). Their spread doesn't show this error, and how it's shared among the steps is unknown.", "A random 75 early fragments were searched again, about three times as hard and from another seed. In rev-vdW-DF2 that found a state over 0.1 eV lower (3% of a mean formation energy) in 6 of them, by at most 0.8 eV. The larger ones among them had had about 50 to 65 starts on PET-MAD, where later ones have 112."], "first_starts_that_became_something_else_on_PET-MAD": {"Mo(NH)(PF)F* + F*": 12, "Mo(PF2)(NH)F*": 8, "Mo(PF2)(NH)* + F*": 8, "Mo(NH)(PF)* + 2 F*": 7, "others": 12}, "formation_energy_eV": {"reaction": "Mo(solid) + 3 HF(g) + PH3(g) + NH3(g) → Mo(NH)(PF3)* + 4 H2(g)", "rev-vdW-DF2": -2.3, "r²SCAN+rVV10": -2.72, "optB88-vdW": -2.58, "RPBE": -0.47, "range": "2.25 eV, 112% of their mean size (0.42 eV without RPBE)", "signs": "agree"}, "in_rev-vdW-DF2": {"bonded": "Mo to 4 Mo and 1 N; F to 1 Mo (×2); P to 2 Mo; N to 2 Mo", "bonds_to_the_slab_Å": {"Mo1–N(s)": [2.03], "Mo1–Mo(s)": [2.54, 2.6, 3.06, 3.12], "F2–Mo(s)": [2.27], "P3–Mo(s)": [3.0, 3.0], "F5–Mo(s)": [2.34], "N6–Mo(s)": [2.19, 2.2]}, "own_bonds_Å": {"Mo1–P3": 2.31, "F2–P3": 1.75, "P3–F4": 1.62, "P3–F5": 1.72, "Mo1–N6": 2.07, "N6–H7": 1.03}, "bader_charge_e": -1.05, "bader_charges_e": {"Mo1": 0.7, "F2": -0.78, "P3": 1.52, "F4": -0.79, "F5": -0.79, "N6": -1.28, "H7": 0.36}, "work_function_eV": {"clean": 4.15, "with_it": 4.3}, "d_band_centre_of_the_bonded_atoms_when_clean_eV": -0.3, "largest_move_of_a_slab_atom_Å": 0.45, "wavenumbers_cm-1": "73 104 122 126 137 151 214 256 281 296 320 347 383 428 472 533 572 712 725 794 3366", "poses_and_their_eV_above_it_on_the_structures_mesh": [["Mo to 4 Mo and 1 N; F to 1 Mo (×2); P to 2 Mo; N to 2 Mo", 0.0], ["Mo to 4 Mo and 1 N; P to 1 Mo; F to 1 Mo; N to 2 Mo", 0.33], ["Mo to 4 Mo and 1 N; F to 1 Mo; N to 2 Mo", 0.38]], "structure_Å": "Mo1 0.00 0.00 1.52; F2 1.17 -3.55 1.96; P3 -0.01 -2.25 2.05; F4 0.00 -2.40 3.66; F5 -1.18 -3.50 1.95; N6 -0.08 2.07 1.39; H7 -0.15 2.76 2.15; Mo(s) -1.48 2.06 -0.30; Mo(s) 1.45 -1.04 -0.28; N(s) -0.06 0.52 -0.44; Mo(s) 1.43 2.09 -0.19; Mo(s) -1.63 -1.08 -0.19; Mo(s) 1.39 -3.94 -0.27; Mo(s) -1.55 -3.98 -0.31"}, "doubts": ["Some of these results are doubtful; see the notes after them."], "notes_on_the_results": {"doubts": ["In DFT 1 of its 5 starts didn't stay whole, and the lowest of those became Mo(NH)(PF)* + 2 F*, so this minimum may be a high and short-lived one, whose energy is no guide to how strongly the face binds it."]}, "run_times": ["a search for a fragment's poses with the learned potential PET-MAD (115 atoms): 1,851 s on 16 vCPUs (AMD EPYC).", "relaxations with a learned potential, and not DFT (115 atoms): 22 s on one shared H100.", "rev-vdW-DF2 relaxation of a slab, 6 runs (108 to 115 atoms): 56 to 504 s each on 16 vCPUs (AMD EPYC, Intel Xeon).", "rev-vdW-DF2 single point on a slab, with a search for lower electronic states, 3 runs (108 to 115 atoms): 31 to 1,487 s each on 16 vCPUs (AMD EPYC, Intel Xeon).", "r²SCAN+rVV10 single point on a slab, with a search for lower electronic states, 2 runs (108 to 115 atoms): 227 to 238 s each on 16 vCPUs (AMD EPYC).", "optB88-vdW single point on a slab, with a search for lower electronic states, 2 runs (108 to 115 atoms): 95 to 165 s each on 16 vCPUs (Intel Xeon).", "RPBE single point on a slab, with a search for lower electronic states, 2 runs (108 to 115 atoms): 79 to 122 s each on 16 vCPUs (AMD EPYC, Intel Xeon).", "rev-vdW-DF2 force constants of an adsorbate by finite differences in the DFT code, 2 runs (115 atoms): 506 to 1,684 s each on 16 vCPUs (Intel Xeon)."]}